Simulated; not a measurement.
{"formula": "Ba3PtSb2", "space_group": "Pnma", "property": "relaxed structure and formation energy", "method": {"name": "r²SCAN+rVV10", "program": "our DFT code"}, "notes": ["A learned potential took the relaxation's first steps, and DFT finished it. No distortion of lower symmetry was looked for, except any that an order of spins or orbitals brings, so the crystal may be unstable against one.", "The values with spin–orbit coupling rest on a further run, with no atom moved. All the others leave it out. In our tests on six compounds, our DFT code and VASP differed by 0.01 eV per atom on average in the coupling's effect on the formation energy.", "The hull is built from a list of measured and predicted phases of these elements, in the same method. Most of those were relaxed by a learned potential and then loosely by DFT, which in a few left the potential's cell as it was.", "In our tests the cohesive energies of 22 transition metals missed by 0.4 eV per atom on average, and a compound carries its elements' errors in proportion.", "A label such as Ba1 counts that element's sites, in the structure's order.", "The formation energy is relative to bcc Ba, fcc Pt and rhombohedral Sb.", "Our list of phases has no other structure of this formula, so none was compared.", "Without spin–orbit coupling, a narrow gap in r²SCAN+rVV10 of a compound of Sb, Te, Hg or Tl can be too wide as well as too narrow."], "caution": "Some of these results are doubtful; see the notes after them.", "structure": {"cell": {"a": 13.491, "b": 4.861, "c": 12.972}, "sites": [["Ba", "4c", 0.0565, 0.25, 0.1203], ["Ba", "4c", 0.2235, 0.25, 0.796], ["Ba", "4c", 0.3855, 0.25, 0.0504], ["Pt", "4c", 0.1193, 0.25, 0.3608], ["Sb", "4c", 0.2952, 0.25, 0.4862], ["Sb", "4c", 0.4765, 0.25, 0.8078]], "relaxed_in": "r²SCAN+rVV10", "before_relaxation": {"source": "a calculated one from the Alexandria database", "space_group": "Pnma", "cell": {"a": 13.579, "b": 4.896, "c": 13.355}, "sites": [["Ba", "4c", 0.0584, 0.25, 0.1236], ["Ba", "4c", 0.2199, 0.25, 0.8018], ["Ba", "4c", 0.3855, 0.25, 0.0497], ["Pt", "4c", 0.1217, 0.25, 0.3631], ["Sb", "4c", 0.2969, 0.25, 0.4875], ["Sb", "4c", 0.4743, 0.25, 0.8097]]}}, "values": {"formation_energy_eV_per_atom": -1.178, "energy_above_hull_meV_per_atom": 25, "cohesive_energy_eV_per_atom": 4.24, "band_gap_eV": 0.24, "gap_is_direct": false, "least_direct_gap_eV": 0.29, "density_g_per_cm3": 6.64, "volume_Å3_per_atom": 35.45, "magnetic_order": "none", "formation_energy_with_spin_orbit_eV_per_atom": -1.163, "band_gap_with_spin_orbit_eV": 0.27, "least_direct_gap_with_spin_orbit_eV": 0.32, "dimensions_of_bonding": 3, "is_polar": false, "nearest_neighbours_Å": {"Pt–Sb": 2.84, "Ba–Pt": 3.23}, "neighbours": {"Ba1": "1 Pt at 3.23 Å and 5 Sb (2 at 3.47, 2 at 3.60 and 1 at 3.79 Å)", "Ba2": "2 Pt at 3.33 Å, 5 Sb (4 at 3.42 to 3.59 and 1 at 4.13 Å) and 3 Ba (1 at 3.96 and 2 at 4.27 Å)", "Ba3": "3 Pt (1 at 3.36 and 2 at 3.46 Å), 5 Sb (1 at 3.38, 2 at 3.54 and 2 at 3.57 Å) and 5 Ba (1 at 3.96, 2 at 4.14 and 2 at 4.27 Å)", "Pt": "3 Sb (2 at 2.84 and 1 at 2.88 Å) and 6 Ba at 3.23 to 3.46 Å", "Sb1": "1 Pt at 2.88 Å and 8 Ba at 3.47 to 4.13 Å", "Sb2": "2 Pt at 2.84 Å (118° apart) and 7 Ba at 3.38 to 3.59 Å"}, "lowest_mixture_of_other_formulas": [{"formula": "Ba5Sb4", "space_group": "Cmce", "share_of_atoms": 0.75, "formation_energy_eV_per_atom": -1.316, "structure_is_from": "the Materials Project"}, {"formula": "BaPt2", "space_group": "Fd-3m", "share_of_atoms": 0.25, "formation_energy_eV_per_atom": -0.863, "structure_is_from": "the Materials Project"}], "energy_above_that_mixture_meV_per_atom": 25}, "notes_on_the_results": {"notes": ["With a gap as narrow as this crystal's, r²SCAN+rVV10 can put the wrong valley lowest, as it does in Ge.", "The relaxed crystal is itself among the listed phases, one from Alexandria.", "No moments survive from a start with parallel spins.", "The band gap is indirect, from a point near k = (0, 0, 0.33) to Γ. At their nearest, the two edges' k-points lie 0.16 Å⁻¹ apart. The least direct gap lies at Γ. Here k is in the reciprocal axes of the conventional cell.", "Spin–orbit coupling changes the gap by at most a third, and on average narrows the direct gaps by under a third of the least one, so the bands are taken not to be inverted by it. Its band edges weren't searched for again with spin–orbit coupling, so its gap with that may be too wide."], "on_the_method": {"known_error": "On compounds with a large volume per atom in our tests, it missed measured formation enthalpies by 0.06 eV per atom and volumes by 1.7% on average. Its competing phases and elements may have used any of our builds. Put on one zero, their energies agreed within 0.13 meV per atom in nine of ten, but about one magnetic run in fifty ended in another state."}}, "run_times": {"relaxation_and_ground_state": ["The learned potential PET-MAD, first guess at the structure, which DFT may not use (24 atoms): 17 s on 4 vCPUs (AMD EPYC).", "Our DFT code, r²SCAN+rVV10 single point, 3 runs (24 atoms): from 12 s (20 k-points, spin-polarised, light settings) to 15 s (12 k-points, spin-polarised) on 16 vCPUs (AMD EPYC), summing to 41 s.", "Our DFT code, r²SCAN+rVV10 single point, 2 runs (24 atoms, 20 k-points): 27 s and 31 s (light settings) on 4 vCPUs (Intel Xeon).", "Our DFT code, r²SCAN+rVV10 relaxation, 2 runs (24 atoms): 29 s (24 k-points, 8 steps) and 29 s (60 k-points, 2 steps) on 16 vCPUs (Intel Xeon).", "Our DFT code, r²SCAN+rVV10 single point with band energies, 2 runs (24 atoms, 32 k-points): 19 s (bands at 22 k-points) and 69 s (bands at 67 k-points) on 16 vCPUs.", "Our DFT code, r²SCAN+rVV10+SOC single point with band energies (24 atoms, 20 k-points, bands at 14 k-points): 36 s on 16 vCPUs (AMD EPYC).", "Together these used 64 vCPU-minutes."]}}